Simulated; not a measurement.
{"formula": "CaP", "space_group": "P-62m", "property": "Seebeck coefficient against doping and temperature", "of": {"carriers": "electrons"}, "method": {"name": "Boltzmann equation at a constant relaxation time, on HSE06's bands with spin–orbit coupling, as our own script fitted them to its levels and r²SCAN's", "program": "The DFT code and BoltzTraP2 26.3.1", "known_error": "In our tests on 16 doped crystals with gaps under 1 eV in r²SCAN, it missed 66 measured coefficients by 20 μV/K in the median, and nine in ten by under 70."}, "notes": ["BoltzTraP2 interpolated the bands from 213 k-points that symmetry leaves distinct, and misses further points near the edges by about 1 meV.", "Each mass is that of one parabolic band with as many electrons and the same conductivity or Seebeck coefficient. Those are of the electrons alone, and count the undoped crystal's own among them.", "The values without an axis are for grains of all orientations side by side.", "While one sign of carrier conducts, the coefficient depends on how the relaxation time changes with energy, and not on its length. The second set of values has scattering in proportion to the density of states, which in doped crystals missed measurements by more, nearly always falling short, and sometimes had the wrong sign.", "Doping only moves the Fermi level in the static crystal's bands, which is crude at 10²¹ per cm³. Phonon drag and polarons are left out, and whether the crystal can be so doped or so heated isn't calculated."], "caution": "Some of these results are doubtful; see the notes after them.", "values": {"net_doping_per_cm3": [1e+18, 1e+19, 1e+20, 1e+21], "seebeck_coefficient_microvolt_per_K": {"300 K": [-460, -268, -121, -53], "600 K": [-597, -401, -225, -103], "900 K": [-632, -485, -297, -143]}, "seebeck_coefficient_with_scattering_by_density_of_states_microvolt_per_K": {"300 K": [-388, -198, -48, -21], "600 K": [-491, -295, -116, -31], "900 K": [-495, -366, -179, -55]}, "seebeck_coefficient_by_axis_microvolt_per_K": {"a": {"300 K": [-452, -261, -136, -60], "600 K": [-625, -430, -259, -114], "900 K": [-528, -516, -328, -159]}, "c": {"300 K": [-461, -269, -120, -52], "600 K": [-593, -398, -220, -100], "900 K": [-650, -481, -292, -140]}}, "conductivity_over_relaxation_time_1e18_per_ohm_m_s": {"300 K": [0.091, 0.9, 8.3, 58], "600 K": [0.077, 0.77, 7.2, 55], "900 K": [0.07, 0.64, 6.2, 51]}, "conductivity_over_relaxation_time_by_axis_1e18_per_ohm_m_s": {"a": {"300 K": [0.014, 0.14, 1.2, 14], "600 K": [0.013, 0.13, 1.3, 13], "900 K": [0.015, 0.12, 1.2, 12]}, "c": {"300 K": [0.24, 2.4, 23, 150], "600 K": [0.21, 2.0, 19, 140], "900 K": [0.18, 1.7, 16, 130]}}, "undoped_seebeck_coefficient_microvolt_per_K": {"600 K": -240, "900 K": -159}, "undoped_seebeck_coefficient_with_scattering_by_density_of_states_microvolt_per_K": {"600 K": -73, "900 K": 43}, "undoped_seebeck_coefficient_by_axis_microvolt_per_K": {"a": {"600 K": 525, "900 K": 353}, "c": {"600 K": -537, "900 K": -379}}, "undoped_conductivity_over_relaxation_time_1e18_per_ohm_m_s": {"600 K": 0.00051, "900 K": 0.024}, "undoped_conductivity_over_relaxation_time_by_axis_1e18_per_ohm_m_s": {"a": {"600 K": 0.00021, "900 K": 0.011}, "c": {"600 K": 0.0011, "900 K": 0.05}}, "undoped_carriers_of_each_sign_per_cm3": {"600 K": 4000000000000000.0, "900 K": 2.2e+17}, "fermi_level_above_the_conduction_band_bottom_eV": {"300 K": [-0.07, -0.01, 0.09, 0.26], "600 K": [-0.21, -0.09, 0.05, 0.24], "900 K": [-0.39, -0.21, -0.02, 0.21]}, "conductivity_mass_in_electron_masses": {"300 K": [0.31, 0.31, 0.34, 0.48], "600 K": [0.36, 0.37, 0.39, 0.51], "900 K": [0.44, 0.44, 0.45, 0.55]}, "seebeck_mass_in_electron_masses": {"300 K": [0.77, 0.79, 0.98, 1.8], "600 K": [1.1, 1.1, 1.3, 1.9], "900 K": [1.4, 1.5, 1.5, 1.9]}, "highest_power_factor_over_relaxation_time_1e10_W_per_m_K2_s": {"300 K": 19, "600 K": 58, "900 K": 100}, "doping_at_that_power_factor_per_cm3": {"300 K": 5e+20, "600 K": 8e+20, "900 K": 1e+21}, "seebeck_coefficient_at_that_power_factor_microvolt_per_K": {"300 K": -73, "600 K": -111, "900 K": -143}, "with_a_coefficient_of_at_least_100_microvolt_per_K": {"highest_power_factor_over_relaxation_time_1e10_W_per_m_K2_s": {"300 K": 15}, "doping_at_that_power_factor_per_cm3": {"300 K": 2e+20}, "seebeck_coefficient_at_that_power_factor_microvolt_per_K": {"300 K": -101}}, "gap_of_these_bands_eV": 0.97}, "structure": {"cell": {"a": 7.638, "c": 5.724}, "sites": [["Ca", "3f", 0.3083, 0, 0], ["Ca", "3g", 0.6428, 0, 0.5], ["P", "2e", 0, 0, 0.3042], ["P", "4h", "1/3", "2/3", 0.2007]], "relaxed_in": "r²SCAN", "starting_structure": "a calculated one from the Materials Project"}, "ground_state": {"method": "r²SCAN", "program": "dft", "energy_above_hull_meV_per_atom": 0, "magnetic_order": "none"}, "notes_on_the_results": {"notes": ["The bands are r²SCAN's, corrected by a fit to HSE06's own levels at 36 k-points. Near the edges the fit misses a point that is left out of it by about 4 meV, on average.", "The bands have a gap of 0.97 eV, against a gap of 0.59 eV in r²SCAN with spin–orbit coupling. HSE06 was made self-consistent on a thin k-mesh, which can widen a narrow gap by about 0.05 eV.", "Within 0.3 eV of their bottom, the conduction bands have minima at A (one valley) and at M (3 valleys, 0.16 eV higher). Valleys with a barrier of under 15 meV between them count as one.", "The undoped crystal's own electrons and holes change the coefficient by 10 μV/K or more up to 10¹⁸ per cm³ at 900 K, and the second set's often at heavier doping and lower temperature too. Those values hang on the gap, and on giving electrons and holes the same relaxation time.", "The undoped values hang on the gap, and the coefficient above all on the assumption that electrons and holes have the same relaxation time. At 900 K the two sets disagree even in its sign, so the bands alone don't settle it. At 600 K they hold only for a perfect crystal, since a real one's defects can outnumber so few carriers. At 300 K the gap is too wide for the sums to give them.", "The highest power factor is sought among the dopings of 10¹⁷ to 10²¹ per cm³ that give the coefficient the carriers' own sign, and leave the Fermi level within 0.5 eV of the gap. At 900 K it is still rising at one of those limits. At 300 K its coefficient is under 100 μV/K in size, so the carriers' own conduction of heat would leave a poor thermoelectric.", "The remaining notes are on the crystal's structure and ground state.", "At its size, the gap in r²SCAN is typically 20 to 40% too narrow, by our tests, and can be under half the real one."]}, "run_times": {"this_property": ["r²SCAN+SOC single point with band energies, 5 runs (12 atoms, 80 k-points): from 13 s (bands at 6 k-points) to 81 s (bands at 121 k-points) on 16 vCPUs (AMD EPYC), summing to 3.0 min.", "Gaussian-process model of a hybrid's correction to the bands, 3 runs: 2 s each on 4 vCPUs (AMD EPYC), summing to 6 s.", "HSE06+SOC single point with band energies, 2 runs (12 atoms, 3×3×3 k-mesh, light settings): 3.6 min (bands at 12 k-points) and 4.4 min (bands at 18 k-points) on 16 vCPUs (AMD EPYC).", "BoltzTraP2, band interpolation and Boltzmann transport (12 atoms, 16 bands, 213 irreducible k-points): 14 s on 4 vCPUs (AMD EPYC).", "BoltzTraP2, band interpolation and search for valleys (12 atoms, 16 bands, 213 irreducible k-points): 11 s on 4 vCPUs (AMD EPYC).", "Together these used 3.0 vCPU-hours."]}}